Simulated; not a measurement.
{"formula": "Ni2InSbO6", "space_group": "R3", "property": "surface energy and band edges", "of": {"face": "(0 1 -1 2)", "terminations": ["O, with O at 0.18 Å and 2 Ni at 0.47 Å beneath it as cut", "2 O, with InSb at 0.37 Å beneath it as cut"]}, "method": {"name": "r²SCAN+U (U = 2.4 eV on Ni) on a slab", "program": "dft"}, "notes": ["The cut breaks 6.9 Ni–O (2.03 to 2.06 Å), 3.4 In–O (2.10 Å) and 3.4 Sb–O (1.98 Å) bonds per nm², for the two new faces together.", "The slab's two sides differ, so its energy and stress are their means, and any pair of numbers is in the order of the terminations.", "With a U, the d or f electrons at a face may have several states, and no other was sought.", "The slab is bare and stoichiometric. A learned potential (PET-OMat) chose its cut.", "The values leave out spin–orbit coupling.", "The remaining notes are on the crystal's structure and ground state.", "In our tests on oxides of divalent Mn or Ni, the gap in r²SCAN with a U was mostly too narrow, by up to 1.8 eV.", "r²SCAN+U can choose the wrong magnetic order, or give one to a crystal that really has none."], "caution": "Some of these results are doubtful; see the notes after them.", "structure": {"cell": {"a": 5.228, "c": 14.066}, "sites": [["Ni", "3a", 0, 0, 0], ["Ni", "3a", 0, 0, 0.4946], ["In", "3a", 0, 0, 0.2064], ["Sb", "3a", 0, 0, 0.6972], ["O", "9b", 0.0137, 0.7162, 0.6015], ["O", "9b", 0.0254, 0.3469, 0.7625]], "relaxed_in": "r²SCAN+U (U = 2.4 eV on Ni)", "starting_structure": "a calculated one from the Materials Project", "slab": {"atoms": 50, "thickness_A": 19.0, "surface_cell": {"a": 5.23, "b": 5.58, "gamma": 90.0}}}, "values": {"mean_surface_energy_J_per_m2": null, "ionisation_energy_eV": null, "electron_affinity_eV": null}, "ground_state": {"method": "r²SCAN+U", "program": "dft", "energy_above_hull_meV_per_atom": 3, "magnetic_order": "ferrimagnetic"}, "notes_on_the_results": {"notes": ["As cut, the slab has an electric field inside, from a polar cut or from charge that passes between its sides, and it wasn't relaxed. Another termination of this face needn't have one. Such a field tilts a slab's levels, and makes its energy depend on its thickness. So its figures are unreliable, and none is given as a value.", "The remaining notes are on the crystal's structure and ground state.", "Its opposed Ni moments are equal, as in an antiferromagnet, and it counts as ferrimagnetic only because no symmetry relates their sites."], "on_the_method": {"known_error": "None applies, since it gives no value."}}, "run_times": {"this_property": ["The learned potential PET-OMat, first guess at the structure, which DFT may not use (10 atoms): 8 s on 4 vCPUs (Intel Xeon).", "The learned potential PET-OMat, screening and relaxations of candidate slabs, 6 runs (at most 96 atoms): from 41 s (1 face) to 3.6 min (14 faces) on 16 vCPUs (AMD EPYC), summing to 11 min.", "r²SCAN+U single point, 26 runs (spin-polarised): from 18 s (10 atoms, 312 k-points) to 27 min (90 atoms, 55 k-points, cell with vacuum) on 16 vCPUs (AMD EPYC), summing to 2.2 h.", "r²SCAN+U single point, 6 runs (10 atoms, spin-polarised): from 27 s (112 k-points) to 33 s (132 k-points) on 4 vCPUs (AMD EPYC), summing to 3.0 min.", "r²SCAN+U relaxation in a fixed cell, 2 runs (spin-polarised, cell with vacuum): 63 s (40 atoms, 9 k-points, 6 steps) and 2.1 min (60 atoms, 12 k-points, 5 steps) on 16 vCPUs (AMD EPYC).", "r²SCAN+U single point with band energies (60 atoms, 24 k-points, bands at 29 k-points, spin-polarised, cell with vacuum): 4.5 min on 16 vCPUs (AMD EPYC).", "r²SCAN+U single point with band energies (10 atoms, 4×4×4 k-mesh, bands at 1 k-point, spin-polarised): 10 s on 4 vCPUs (AMD EPYC).", "HSE06 single point with band energies (10 atoms, 4×4×4 k-mesh, bands at 2 k-points, spin-polarised): 43 s on 16 vCPUs (Intel Xeon).", "HSE06 single point (40 atoms, 9 k-points, spin-polarised, cell with vacuum): 2.8 min on 16 vCPUs (AMD EPYC).", "Together these used 41 vCPU-hours.", "These runs were for 7 cuts of its faces together."]}}